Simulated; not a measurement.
{"title": "The resistivity that dilute F adds to WSi2", "method": "Plane-wave PAW DFT in our DFT code, at 570 eV with a Fermi–Dirac smearing of 0.1 eV. In a small cell of 81 sites, r²SCAN relaxed each defect from one or more shaken starts with no symmetry, and the lowest end was searched for lower electronic and magnetic states in each functional but LAK, which is run without spin, and only where r²SCAN finds no moment. A moment that gains under 0.01 eV is dropped. That form, and up to two within 0.2 eV of it, were then relaxed with their symmetry held in a large cell of 225 sites at the crystal's own lattice, which chose between them. The resistivity is that of a lone defect in the infinite metal, to all orders in the large cell's self-consistent potential (on 3×3×3 k-points), and is averaged over its equivalent sites and orientations. One at.% is one defect for each 100 of the crystal's atoms. PBEsol, RPBE and LAK take the same structure, scaled to their own volume of the crystal. It's the cold, dilute limit, with no phonons, clusters or Kondo effect, and with no spin–orbit coupling unless that is named.", "our tests": "In our r²SCAN tests on about ten symmetric defects in six good metals, a denser mesh or a smearing of 0.04 eV changed the resistivity by at most 2%, and a cell of half the size by at most 4% (or 5% for one very weak scatterer). On 28 impurities' places, about twice as many fresh starts of the same kinds found nothing lower by more than about 0.01 eV, but other kinds of start often did. The functionals' spread is no bound on the error. Every guest between the sites also had a separate search, which began with it in a host atom's place. That found a lower form for about one in twelve, all in compounds, and their records give that form or tell of it. About half of all the guests between the sites also had a wider search in VASP, which led to a form lower than ours for about 4% of them, so some of the rest probably have one too. Where H, B, C, N, O, F, P, S, Cl or Ar stands for a host atom, it was also searched from farther off that site. That found a lower form or pair at about one site in five, as their records say. Other guests had that search only in a few roomy hosts. About 600 of the searched sites also had a wider search in VASP, which led to a still lower form or pair at about 4% of them, so some of the rest probably have one too.", "lab check": "This method passed its lab check on elemental metals. The main method differed from the measured residual resistivities of 67 solutes and vacancies, in 12 elemental metals, by 30% on average, where our limit for passing is 35%. The 6 vacancies were off by a factor of 1.6 on average (5 too high), and the 12 solutes in cobalt by a factor of 1.6 on average (11 too low). The worst was a magnetic solute, too low by a factor of 4.9 in r²SCAN, but within a quarter in three other functionals. The main method differed from 6 less certain values, among them Ru's only two, by a factor of 2.3 on average. We found no measurement for Rh, Ir or a compound.", "host": {"formula": "WSi2", "structure": "C11b", "space group": "I4/mmm (139)", "a, b and c in r²SCAN, Å": [3.212, 3.212, 7.804]}, "defects": [{"defect": "F between the sites", "the added resistivity in the dilute limit, in µΩ·cm per at.%, as a mean over directions": {"r²SCAN": 17.3, "PBEsol": 16.3, "RPBE": 16.9, "LAK": 17.6}, "the methods' range, as % of their mean": 8, "that resistivity along each axis, in r²SCAN": {"a": 19.1, "c": 13.5}, "that resistivity from the small cell, in r²SCAN": {"relaxed": 21.0, "relaxed, with spin–orbit coupling": 22.9}, "the relaxed defect, in r²SCAN": {"nearest atoms' distances from it, Å (and those of their sites in the perfect crystal)": ["1 Si at 1.57 (0.95)"], "largest move of a host atom, Å": 0.62, "swelling of the crystal at a fixed number of sites, Å³, from the stress": 17.1, "Bader charge, e": -0.99, "host atoms' median Bader charges, e": {"W": 0.1, "Si": -0.05}}, "search": {"starts": 7, "of which ended in this form": 2, "next lowest ends, in r²SCAN": [{"eV higher, in the large cell": 0.05, "nearest atoms": {"Si": 1}, "shortest distance, Å": 1.68}]}, "doubts": ["Some of these results are doubtful; see the notes after them."], "notes_on_the_results": {"doubts": ["Defects add very much in this crystal, as they do in semimetals. The value is only the slope at vanishing concentration, with the pure, cold crystal's Fermi level. A whole at.% would shift and blur the bands, and may add far less, as it may at room temperature.", "The small cell's value is 21% higher, so the large one's may not have converged.", "In r²SCAN, PBEsol, RPBE and LAK the program warns that the defect's disturbance fills the supercell."]}}, {"defect": "F bound to a vacancy on the W site", "the added resistivity in the dilute limit, in µΩ·cm per at.%, as a mean over directions": {"r²SCAN": 63.2, "PBEsol": 65.8, "RPBE": 65.0, "LAK": 61.1}, "the methods' range, as % of their mean": 7, "that resistivity along each axis, in r²SCAN": {"a": 82.0, "c": 25.7}, "that resistivity from the small cell, in r²SCAN": {"relaxed": 57.6, "with the host's atoms left on their sites": 68.4, "relaxed, with spin–orbit coupling": 67.8}, "the relaxed defect, in r²SCAN": {"nearest atoms' distances from it, Å (and those of their sites in the perfect crystal)": ["1 Si at 1.67 (1.43)"], "largest move of a host atom, Å": 0.24, "distance from the site's middle, Å": 1.18, "swelling of the crystal at a fixed number of sites, Å³, from the stress": 4.1, "Bader charge, e": -0.95, "host atoms' median Bader charges, e": {"W": 0.1, "Si": -0.05}}, "search": {"starts": 6, "of which ended in this form": 6}, "doubts": ["Some of these results are doubtful; see the notes after them."], "notes_on_the_results": {"doubts": ["Defects add very much in this crystal, as they do in semimetals. The value is only the slope at vanishing concentration, with the pure, cold crystal's Fermi level. A whole at.% would shift and blur the bands, and may add far less, as it may at room temperature.", "Spin–orbit coupling, which these values lack, raises the small cell's by 18%."]}}, {"defect": "F on the Si site", "the added resistivity in the dilute limit, in µΩ·cm per at.%, as a mean over directions": {"r²SCAN": 167.0, "PBEsol": 142.0, "RPBE": 149.0, "LAK": 185.0}, "the methods' range, as % of their mean": 27, "that resistivity along each axis, in r²SCAN": {"a": 144.0, "c": 214.0}, "that resistivity from the small cell, in r²SCAN": {"relaxed": 241.0, "with the host's atoms left on their sites": 323.0, "relaxed, with spin–orbit coupling": 265.0}, "the relaxed defect, in r²SCAN": {"nearest atoms' distances from it, Å (and those of their sites in the perfect crystal)": ["1 W at 2.12 (2.06)", "4 Si at 2.47 (2.40)"], "largest move of a host atom, Å": 0.12, "distance from the site's middle, Å": 0.55, "swelling of the crystal at a fixed number of sites, Å³, from the stress": 1.9, "Bader charge, e": -0.79, "host atoms' median Bader charges, e": {"W": 0.1, "Si": -0.05}}, "search": {"starts": 6, "of which ended in this form": 5, "next lowest ends, in r²SCAN": [{"eV higher, in the small cell": 6.32, "nearest atoms": {"Si": 1, "W": 2}, "shortest distance, Å": 1.79}]}, "doubts": ["Some of these results are doubtful; see the notes after them."], "notes_on_the_results": {"doubts": ["Defects add very much in this crystal, as they do in semimetals. The value is only the slope at vanishing concentration, with the pure, cold crystal's Fermi level. A whole at.% would shift and blur the bands, and may add far less, as it may at room temperature.", "The small cell's value is 44% higher, so the large one's may not have converged.", "In r²SCAN, PBEsol, RPBE and LAK the program warns that the defect's disturbance fills the supercell."]}}], "where it sits": {"about": "Each place's energy over the lowest one's, in eV, with any host atom that it replaces returned to the crystal. Vibrations are left out, and this doesn't say how much dissolves. The energies depend on the host's chemical potentials, and are given at the two outer bounds, where one of its own point defects costs nothing. A compound that forms a second phase first can stop an eV or more short of either. A functional is left out if those defects lack it, or if in it they would form by themselves. A place that is lowest at both bounds is lowest at any composition, and otherwise these don't settle it.", "at the bound that is rich in W": {"between the sites": {"r²SCAN": 3.95, "PBEsol": 3.94, "RPBE": 3.92}, "bound to a vacancy on the W site": {"r²SCAN": 4.89, "PBEsol": 4.68, "RPBE": 4.45}, "on the Si site": {"r²SCAN": 0.0, "PBEsol": 0.0, "RPBE": 0.0}}, "at the bound that is rich in Si": {"between the sites": {"r²SCAN": 4.57, "PBEsol": 4.52, "RPBE": 4.33}, "bound to a vacancy on the W site": {"r²SCAN": 0.0, "PBEsol": 0.0, "RPBE": 0.0}, "on the Si site": {"r²SCAN": 3.38, "PBEsol": 3.21, "RPBE": 2.83}}, "halfway between those": {"between the sites": {"r²SCAN": 2.57, "PBEsol": 2.63, "RPBE": 2.71}, "bound to a vacancy on the W site": {"r²SCAN": 0.75, "PBEsol": 0.73, "RPBE": 0.81}, "on the Si site": {"r²SCAN": 0.0, "PBEsol": 0.0, "RPBE": 0.0}}}, "series": ["The resistivity of F between the sites in conductors for wiring (those whose own defects typically add over 60 µΩ·cm per at.%)", "The resistivity of foreign atoms between the sites of WSi2", "The resistivity of F in place of an atom in conductors for wiring (those whose own defects typically add over 60 µΩ·cm per at.%)", "The resistivity of foreign atoms on the W site of WSi2", "The resistivity of foreign atoms on the Si site of WSi2"], "structures, in r²SCAN": {"crystal": {"primitive vectors, Å": [[0.0, -3.2116, 0.0], [-3.2116, 0.0, 0.0], [1.6058, -1.6058, -3.902]], "atoms, Å": ["W 0 0 0", "Si -1.6058 -1.6058 -1.289", "Si 0 -3.2116 -2.6131"], "supercell, in primitive vectors": [[0, 5, 0], [-5, 0, 0], [-4, -1, 3]]}, "F between the sites": {"place in the crystal, Å": [0.109, -0.109, -1.676], "nearest atoms, from there": ["F 0 0 0", "Si -0.121 0.121 -1.559", "W -0.132 0.132 1.969", "Si 1.642 -1.642 0.396", "Si 1.614 1.835 0.412", "Si -1.835 -1.614 0.412", "Si -1.807 1.807 0.424", "W 1.532 -1.532 -2.292", "Si 3.061 0.106 -0.945", "Si -0.106 -3.061 -0.945", "W 1.527 1.744 -2.279", "W -1.744 -1.527 -2.279", "W -1.742 1.742 -2.267", "Si -0.107 3.289 -0.941", "Si -3.289 0.107 -0.941", "W -0.105 -3.071 1.673", "W 3.071 0.105 1.673", "Si 1.487 -1.487 3.006", "W -0.105 3.305 1.672", "W -3.305 0.105 1.672", "Si -0.097 0.097 -3.771", "Si 1.485 1.711 3.019", "Si -1.711 -1.485 3.019", "Si -1.711 1.711 3.028", "Si -0.11 0.11 4.389", "Si 3.135 -3.135 -0.957"]}, "F bound to a vacancy on the W site": {"place in the crystal, Å": [0.0, 0.0, 0.0], "nearest atoms, from there": ["F 0 0 1.18", "Si -1.548 1.548 -1.226", "Si 1.548 1.548 -1.226", "Si -1.548 -1.548 -1.226", "Si 1.548 -1.548 -1.226", "Si 0 0 -2.593", "Si 1.711 1.711 1.255", "Si -1.711 1.711 1.255", "Si 1.711 -1.711 1.255", "Si -1.711 -1.711 1.255", "Si 0 0 2.852", "W 0 -3.22 0.001", "W 0 3.22 0.001", "W -3.22 0 0.001", "W 3.22 0 0.001", "Si 0 3.196 2.594", "Si 3.196 0 2.594", "Si -3.196 0 2.594", "Si 0 -3.196 2.594", "Si 0 3.216 -2.606", "Si -3.216 0 -2.606", "Si 3.216 0 -2.606", "Si 0 -3.216 -2.606", "W 1.602 1.602 -3.887", "W -1.602 1.602 -3.887", "W 1.602 -1.602 -3.887", "W -1.602 -1.602 -3.887"]}, "F on the Si site": {"place in the crystal, Å": [-1.606, -1.606, -1.289], "nearest atoms, from there": ["F 0 0 -0.551", "Si 0 0 2.459", "W 0 0 -2.666", "Si 1.66 1.66 -1.319", "Si -1.66 1.66 -1.319", "Si 1.66 -1.66 -1.319", "Si -1.66 -1.66 -1.319", "W 1.662 -1.662 1.327", "W -1.662 -1.662 1.327", "W 1.662 1.662 1.327", "W -1.662 1.662 1.327", "Si 0 -3.131 0.01", "Si 0 3.131 0.01", "Si -3.131 0 0.01", "Si 3.131 0 0.01", "Si 0 3.203 2.582", "Si -3.203 0 2.582", "Si 3.203 0 2.582", "Si 0 -3.203 2.582", "W 0 3.205 -2.608", "W 3.205 0 -2.608", "W -3.205 0 -2.608", "W 0 -3.205 -2.608", "Si 1.595 1.595 3.891", "Si -1.595 1.595 3.891", "Si 1.595 -1.595 3.891", "Si -1.595 -1.595 3.891"]}}, "run_times": ["r²SCAN relaxation of the perfect crystal in our DFT code (3 atoms): 11 s on 8 vCPUs (AMD EPYC).", "r²SCAN relaxations from several starts, without symmetry, in our DFT code, 3 runs (81 to 82 atoms): 968 to 1,333 s each on 16 vCPUs (AMD EPYC, AMD EPYC 9R45, Intel Xeon 6975P-C).", "r²SCAN relaxation in our DFT code, 4 runs (225 to 226 atoms): 215 to 1,547 s each on 16 vCPUs (AMD EPYC, AMD EPYC 9755, Intel Xeon, Intel Xeon 6975P-C).", "r²SCAN search for lower electronic states in our DFT code, 3 runs (81 to 82 atoms): 282 to 744 s each on 16 vCPUs (AMD EPYC 9R45, Intel Xeon 6975P-C).", "PBEsol stresses of the perfect crystal, for its volume, in our DFT code (3 atoms): 13 s on 8 vCPUs (AMD EPYC).", "PBEsol search for lower electronic states in our DFT code, 3 runs (81 to 82 atoms): 264 to 440 s each on 16 vCPUs (AMD EPYC 9755, Intel Xeon, Intel Xeon 6975P-C).", "RPBE stresses of the perfect crystal, for its volume, in our DFT code (3 atoms): 18 s on 8 vCPUs (AMD EPYC).", "RPBE search for lower electronic states in our DFT code, 3 runs (81 to 82 atoms): 184 to 383 s each on 16 vCPUs (AMD EPYC, Intel Xeon 6975P-C).", "r²SCAN residual resistivity in our DFT code, 8 runs (81 to 226 atoms): 64 to 682 s each on 16 vCPUs (AMD EPYC, Intel Xeon, Intel Xeon 6975P-C, Intel Xeon Platinum 8488C).", "PBEsol residual resistivity in our DFT code, 3 runs (225 to 226 atoms): 347 to 648 s each on 16 vCPUs (Intel Xeon, Intel Xeon 6975P-C).", "RPBE residual resistivity in our DFT code, in which at least one calculation stopped for want of memory: 610 s on 16 vCPUs (Intel Xeon 6975P-C).", "RPBE residual resistivity in our DFT code (226 atoms): 21 s on one H100.", "LAK stresses of the perfect crystal, for its volume, in our DFT code (3 atoms): 16 s on 8 vCPUs (AMD EPYC).", "LAK residual resistivity in our DFT code, 3 runs (225 to 226 atoms): 430 to 834 s each on 16 vCPUs (Intel Xeon 6975P-C).", "r²SCAN+SOC residual resistivity in our DFT code, in which at least one calculation stopped for want of memory: 350 s on 16 vCPUs (Intel Xeon 6975P-C).", "r²SCAN+SOC residual resistivity in our DFT code (82 atoms): 54 s on one H100.", "r²SCAN single point on the perfect supercell in our DFT code, 2 runs (81 to 225 atoms): 11 to 46 s each on 16 vCPUs (AMD EPYC).", "PBEsol single point on the perfect supercell in our DFT code (225 atoms): 43 s on 16 vCPUs (AMD EPYC).", "RPBE single point on the perfect supercell in our DFT code (225 atoms): 42 s on 16 vCPUs (AMD EPYC).", "r²SCAN stresses of the perfect crystal, for its volume, in our DFT code (3 atoms): 19 s on 8 vCPUs (AMD EPYC).", "RPBE residual resistivity in our DFT code, 2 runs (225 atoms): 230 to 330 s each on 16 vCPUs (AMD EPYC, Intel Xeon 6975P-C).", "r²SCAN+SOC residual resistivity in our DFT code, 2 runs (81 atoms): 736 to 1,269 s each on 16 vCPUs (AMD EPYC, Intel Xeon)."]}